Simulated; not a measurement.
{"formula": "YCo3H2", "space_group": "R-3m", "property": "magnetic moments under pressure", "method": {"name": "r²SCAN, from cells of slightly less and more volume with the shape and atoms relaxed, at 0 K", "program": "dft", "known_error": "In our tests of r²SCAN on three strongly magnetic metals, the net moment's fall with pressure was within 12% of the measured one in two of them, but three times too small in YFe₂, and in 29 crystals whose d ln m/d ln V was 1 or more, another meta-GGA found no magnetic order in half, and typically differed by a factor of two in the rest."}, "notes": ["The remaining notes are on the crystal's structure and ground state.", "r²SCAN can give a metal moments that are too large, or that the real one lacks, and can choose the wrong order.", "r²SCAN puts the magnetic metals Cr, Fe and Co too low in energy beside many of their compounds, so this crystal's energy above the hull may be too high."], "values": {"log_moment_slope_with_log_volume": 0.79, "hydrostatic_bulk_modulus_GPa": 126}, "structure": {"cell": {"a": 4.927, "c": 27.603}, "sites": [["Y", "3a", 0, 0, 0], ["Y", "6c", 0, 0, 0.129], ["Co", "3b", 0, 0, 0.5], ["Co", "6c", 0, 0, 0.3283], ["Co", "18h", 0.164, 0.836, 0.4047], ["H", "18h", 0.1648, 0.8352, 0.4674]], "relaxed_in": "r²SCAN", "starting_structure": "a calculated one from the Materials Project"}, "ground_state": {"method": "r²SCAN", "program": "dft", "energy_above_hull_meV_per_atom": 201, "magnetic_order": "ferrimagnetic"}, "notes_on_the_results": {"notes": ["With 2% less and more volume (steps of 0.02 in ln V), and the shape and atoms relaxed, in the same magnetic order, the pressure changes by +2.65 and −2.40 GPa, which is a bulk modulus of 126 GPa. Each 1% of volume changes a by 0.32% and c by 0.36%.", "The integral of the spin density's size, which is 1.01 μB per atom, changes by −1.60% when squeezed and by +1.56% when stretched, so d ln m/d ln V is 0.79. The net moment changes by −0.019 and +0.025 μB per formula unit."]}, "run_times": {"this_property": ["r²SCAN relaxation in a fixed cell, 5 runs (18 atoms, 500 k-points, spin-polarised): from 23 s (2 steps) to 34 s (6 steps) on 16 vCPUs (AMD EPYC), summing to 2.3 min."]}}